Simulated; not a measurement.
{"formula": "Ca2YRh4Sb3", "space_group": "P-4m2", "property": "plasma frequency and Fermi velocity", "method": {"name": "r²SCAN", "program": "The DFT code and BoltzTraP2 26.3.1", "known_error": "In our tests on 28 metals, its plasma frequencies missed the measured ones by 13% in the median and were mostly too high, most of all in the magnets Fe and FeSn, at 1.7 and 2.6 times the measured."}, "notes": ["BoltzTraP2 interpolated the bands from 243 irreducible k-points. The sums over the Fermi surface are at 300 K, without spin–orbit coupling. The plasma frequency is Drude's, unscreened. All electrons are taken to have one mean free path λ, which isn't calculated. Correlations that make electrons heavier are left out."], "structure": {"cell": {"a": 4.368, "c": 11.351}, "sites": [["Ca", "2g", 0, 0.5, 0.2685], ["Y", "1a", 0, 0, 0], ["Rh", "1c", 0.5, 0.5, 0.5], ["Rh", "1d", 0, 0, 0.5], ["Rh", "2g", 0, 0.5, 0.8533], ["Sb", "1b", 0.5, 0.5, 0], ["Sb", "2g", 0, 0.5, 0.6294]], "relaxed_in": "r²SCAN", "starting_structure": "a calculated one from the Alexandria database"}, "values": {"plasma_frequency_eV": 2.59, "rms_fermi_velocity_1e5_m_per_s": 3.62, "resistivity_times_mean_free_path_1e-16_ohm_m2": 27.9, "lowest_plasma_frequency_eV": 2.45, "highest_plasma_frequency_eV": 2.85, "resistivity_times_mean_free_path_along_best_axis_1e-16_ohm_m2": 24.6, "resistivity_times_mean_free_path_along_worst_axis_1e-16_ohm_m2": 29.9}, "ground_state": {"method": "r²SCAN", "program": "dft", "energy_above_hull_meV_per_atom": 66, "magnetic_order": "none"}, "notes_on_the_results": {"notes": ["The plasma frequency is 2.45 eV in the ab plane and 2.85 along c, with a root mean square of 2.59. On their own k-mesh, these sums have 0.42 states per eV and atom at the Fermi level.", "The resistivity times λ is 29.9 × 10⁻¹⁶ Ω m² in the ab plane and 24.6 along c, with a harmonic mean of 27.9."]}, "run_times": {"this_property": ["r²SCAN single point with band energies (10 atoms, 196 k-points, bands at 45 k-points): 56 s on 4 vCPUs (Intel Xeon).", "r²SCAN single point with band energies, 4 runs (10 atoms, 196 k-points): from 21 s (bands at 105 k-points) to 80 s (bands at 320 k-points) on 16 vCPUs (Intel Xeon), summing to 2.9 min.", "BoltzTraP2, band interpolation and Boltzmann transport, 3 runs (10 atoms, 7 bands): from 2 s (45 irreducible k-points) to 3 s (243 irreducible k-points) on 4 vCPUs (Intel Xeon), summing to 8 s.", "Together these used 50 vCPU-minutes."]}}